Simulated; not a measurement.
{"formula": "RbKFe2Cl8", "space_group": "C2/m", "property": "orbital make-up of the electronic states", "method": {"name": "r²SCAN+U+rVV10 (U = 2.5 eV on Fe), with Löwdin's projections of the states", "program": "our DFT code", "known_error": "In our tests on eleven compounds of Cr to Ni, VASP's U, which acts on other orbitals than our DFT code's, gave the d states 1 to 9 points more of the valence edge, in one made the lowest empty state another band's, and moved the d states' centre up by up to 0.4 eV and the anion's p down by up to 0.6 in the five where those were compared, while another choice of orbitals often changes a share by 10 to 60% of itself."}, "notes": ["Our DFT code projects the states on free atoms' orbitals, made orthogonal by Löwdin's method, and our own script averages over energy, so counts and shares are approximate.", "A shell's centre is the mean energy of the middle 80% of its filled states, over all its element's atoms, and its marks are the means around their 10% and 90% points. Its count includes its share of the bonds, so a formally empty shell has one too.", "Energies are from the valence-band top, and states are counted down to −12 eV, or −17 for Rb 4p, K 3p and Cl 3p. A shell may have gaps between its marks, so its centre is a mean and needn't be a level. Weight in a distant band can pull a mark far out, and the centre too.", "The U lowers the filled states of the shell that it acts on and raises the empty ones, so these figures depend on its size.", "The shares of the highest filled and the lowest empty state are means over any states that are degenerate with them. Those within 0.3 eV can differ, since a flatter band nearby can outweigh that state.", "The rest of the states lies in shells that aren't named, such as most elements' outer s, or in no orbital, as between the atoms. Most metals' empty p shells aren't projected on, so their neighbours' counts and shares take in part of that weight.", "These states are calculated without spin–orbit coupling, which would split Rb 4p.", "The remaining notes are on the crystal's structure and ground state.", "In our tests on five chlorides and bromides, the gap in r²SCAN with a U was up to 1.5 eV too narrow.", "r²SCAN+U+rVV10 can choose the wrong magnetic order, or give one to a crystal that really has none."], "caution": "The crystal's structure or ground state is in some doubt; see the notes after the results.", "values": {"filled_shells": {"Rb 4p": {"electrons_per_atom": 6.0, "centre_eV": -8.53, "lower_mark_eV": -8.6, "upper_mark_eV": -8.5}, "K 3p": {"electrons_per_atom": 6.0, "centre_eV": -11.33, "lower_mark_eV": -11.4, "upper_mark_eV": -11.3}, "Fe 3d": {"electrons_per_atom": 5.8, "centre_eV": -5.15, "lower_mark_eV": -5.8, "upper_mark_eV": -1.3}, "Cl 3p": {"electrons_per_atom": 5.6, "centre_eV": -1.29, "lower_mark_eV": -2.8, "upper_mark_eV": -0.3}}, "shares_within_0.3_eV_of_the_valence_band_top_percent": {"Cl 3p": 94, "Fe 3d": 5, "the rest": 1}, "shares_within_0.3_eV_of_the_conduction_band_bottom_percent": {"Fe 3d": 79, "Cl 3p": 19, "the rest": 3}, "shares_of_the_highest_filled_state_percent": {"Cl 3p": 93, "Fe 3d": 7, "the rest": 1}, "shares_of_the_lowest_empty_state_percent": {"Fe 3d": 88, "Cl 3p": 10, "the rest": 2}}, "structure": {"cell": {"a": 9.937, "b": 7.172, "c": 10.371, "beta": 92.1}, "sites": [["Rb", "2a", 0, 0, 0], ["K", "2c", 0, 0, 0.5], ["Fe", "4i", 0.437, 0, 0.7435], ["Cl", "4i", 0.3183, 0, 0.5597], ["Cl", "4i", 0.3288, 0, 0.9257], ["Cl", "8j", 0.0678, 0.2501, 0.7443]], "relaxed_in": "r²SCAN+U+rVV10 (U = 2.5 eV on Fe)", "starting_structure": "a calculated one from the Alexandria database"}, "ground_state": {"method": "r²SCAN+U+rVV10", "program": "our DFT code", "energy_above_hull_meV_per_atom": 28, "magnetic_order": "antiferromagnetic"}, "notes_on_the_results": {"notes": ["The highest energy at which Rb 4p holds most of the states is −8.49 eV, and the next band begins 2.60 eV above that. The highest energy at which K 3p holds most of the states is −11.29 eV, and the next band begins 2.70 eV above that.", "The remaining notes are on the crystal's structure and ground state.", "The crystal's relaxation moved far from the starting structure."]}, "run_times": {"this_property": ["Our DFT code, r²SCAN+U+rVV10 single point with density of states (24 atoms, 36 k-points, 270-point k-mesh for the density of states, spin-polarised): 3.5 min on 16 vCPUs (Intel Xeon)."]}}